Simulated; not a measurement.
{"formula": "ZnSnBi2", "space_group": "I-42d", "property": "surface energy and work function", "of": {"face": "(0 0 1)", "terminations": ["Zn (out of ZnSn), with 2 Bi at 1.63 Å beneath it as cut", "Sn (out of ZnSn), with 2 Bi at 1.63 Å beneath it as cut"]}, "method": {"name": "r²SCAN+rVV10 on a slab", "program": "dft", "known_error": "In our r²SCAN tests, work functions were 0.2 eV too low on average and up to 0.7 (37 faces of 16 crystals), and five elements' mean surface energies within 21% of measurement; compounds' are untested."}, "notes": ["The surface stress is rough: in our test on one face of a metal, it went from 0.8 to 1.9 N/m with the mesh and the thickness.", "The cut shares one plane's atoms unevenly between the two sides, and a face that ends in a whole plane can have very different values.", "The cut breaks 4.8 Sn–Bi (2.92 Å) and 4.8 Zn–Bi (2.71 Å) bonds per nm², for the two new faces together.", "The slab's two sides differ, so its energy and stress are their means, and any pair of numbers is in the order of the terminations.", "The slab is bare and stoichiometric. A learned potential (PET-OMat) chose its cut and starting positions, from which r²SCAN+rVV10 relaxed it, with its middle held. A reconstruction may have been missed, and no other thickness was tried.", "The values leave out spin–orbit coupling."], "caution": "Some of these results are doubtful; see the notes after them.", "structure": {"cell": {"a": 6.465, "c": 13.042}, "sites": [["Zn", "4a", 0, 0, 0], ["Sn", "4b", 0, 0, 0.5], ["Bi", "8d", 0.2218, 0.25, 0.125]], "relaxed_in": "r²SCAN+rVV10", "starting_structure": "a calculated one from the Alexandria database", "slab": {"atoms": 16, "thickness_A": 13.0, "surface_cell": {"a": 6.47, "b": 6.47, "gamma": 90.0}}}, "values": {"mean_surface_energy_J_per_m2": 0.66, "work_function_eV": [4.77, 4.51], "mean_tensile_surface_stress_averaged_over_directions_N_per_m": 0.8, "outer_atoms_move_out_from_slab_middle_A": [{"Zn": -1.77}, {"Sn": -2.42}]}, "ground_state": {"method": "r²SCAN+rVV10", "program": "dft", "energy_above_hull_meV_per_atom": 76, "magnetic_order": "none"}, "notes_on_the_results": {"notes": ["Relaxing moves Sn atoms by up to 2.4 Å, so the values are of a face that has rearranged, and may no longer end as it was cut.", "Another cut of this face gives 0.59 J/m², as the mean of its two sides.", "Another cut of this face gives 0.63 J/m².", "The remaining notes are on the crystal's structure and ground state.", "The ground state's bands, in r²SCAN+rVV10, touch or overlap only slightly, and that functional can close a real gap.", "Spin–orbit coupling takes the ground state's density of states at the Fermi level from 0.05 to 0.12 per eV per atom."]}, "run_times": {"this_property": ["The learned potential PET-OMat, first guess at the structure, which DFT may not use (8 atoms): 8 s on 4 vCPUs (Intel Xeon).", "The learned potential PET-OMat, screening and relaxations of candidate slabs, 4 runs (at most 112 atoms): from 31 s (1 face) to 4.1 min (13 faces) on 16 vCPUs, summing to 6.7 min.", "r²SCAN+rVV10 relaxation in a fixed cell, 5 runs (cell with vacuum): from 66 s (16 atoms, 36 k-points, 6 steps) to 6.2 min (48 atoms, 18 k-points, 7 steps) on 16 vCPUs, summing to 12 min.", "r²SCAN+rVV10 relaxation in a fixed cell, 2 runs (cell with vacuum): 7 s (32 atoms, 16 k-points, 7 steps) and 8 s (48 atoms, 15 k-points, 6 steps) on one H100 GPU.", "r²SCAN+rVV10 single point, 3 runs: from 48 s (8 atoms, 735 k-points) to 3.6 min (24 atoms, 49 k-points, cell with vacuum) on 4 vCPUs, summing to 7.5 min.", "r²SCAN+rVV10 single point, 11 runs: from 31 s (16 atoms, 360 k-points) to 3.5 min (48 atoms, 35 k-points, cell with vacuum) on 16 vCPUs, summing to 20 min.", "r²SCAN+rVV10 single point with band energies, 2 runs (32 atoms, bands at 14 k-points, cell with vacuum): 1.9 min (45 k-points) and 3.0 min (36 k-points) on 16 vCPUs (Intel Xeon).", "Together these used 12 vCPU-hours and 16 s of an H100.", "These runs were for 7 cuts of its faces together."]}}